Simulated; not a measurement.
{"reaction": "[NbOCl(OH)₃(H₂O)]⁻ + Cl⁻ + H⁺ ⇌ [NbOCl₂(OH)₂(H₂O)]⁻ + H₂O", "what": "Exchange of hydroxide, oxide or water for Cl⁻, and a proton, to give Nb(V) with 2 × chloride, at a net charge of −1", "ligand": {"name": "chloride", "as_a_neutral_molecule": "HCl", "SMILES_without_its_movable_protons,_and_with_its_donors_numbered": "[Cl-:1]"}, "about": "An equilibrium in water at 25 °C and infinite dilution, of the sort that decides what wet etches, cleans and polishes dissolve and keep in solution. A complex here has one central atom, and is given in its lowest form found, with whatever number of bound waters that has. Ions and ligands are crossed to fill series, so many of these species would really precipitate, polymerise or react further, or form too slowly to be seen, and none of that is considered.", "series": ["Exchange of hydroxide, oxide or water for Cl⁻, and a proton, to give M(V) with 2 × chloride, at a net charge of −1", "Exchange of hydroxide, oxide or water for L, with a charge of −1, and a proton, to give Nb(V) with 2 × L, at a net charge of −1", "Exchange of hydroxide, oxide or water for Cl⁻, and a proton, to give Nb(V) with n × chloride, at a net charge of −1", "Exchange of hydroxide, oxide or water for Cl⁻, and a proton, to give Nb(V) with 2 × chloride, at a net charge of q"], "method": {"solvent": "There are two models of the water, both inside a continuum. The fuller one gives each solute 12 explicit outer waters, beyond any that are bound to its centre. The other has no outer waters. The continuum has no hydrogen bonds, and hydrates small or highly charged ions too weakly, so without outer waters a reaction that neutralises charge is often too favourable by many powers of ten.", "structures": "The learned potential OrbMol-v2, with a cheap continuum and corrections from DFT, searched the number of bound waters, the donors, the protons' places, the shape and the conformation. The lowest forms were then relaxed in B3LYP-D4 by PySCF, in C-PCM water with SMD's radii, with def2-SVP on H to F, def2-TZVP on heavier atoms (less the main groups' f functions), and diffuse functions on N, chalcogens and halogens. They were ranked by their free energy in ωB97M-V, the main method, less 8 kJ/mol for each bound water, which is our estimate of its gain from outer waters. The lowest was given outer waters, as were any close second and any likely form with one or two more bound waters, which may last only among outer ones. The lowest of those was then taken, by that method and the potential's vibrations, or by DFT's own where those were in doubt. It's used in every method. The model with no outer waters uses the form from which that cluster was begun, which needn't be its own lowest. Except under its clusters, a species is described below as it is with no outer waters.", "outer_waters": "The learned potential searched about 250 arrangements of the outer waters on that form, and B3LYP-D4 relaxed the whole of the likeliest cluster in which the solute keeps its protons and ligands. Its vibrations are from one-sided differences of DFT's forces, less the potential's estimate of their anharmonic error. A solute X has the chemical potential of X(H₂O)₁₂, less that of (H₂O)₁₂ at a twelfth of the liquid's concentration. One minimum so stands for the liquid's many arrangements. Bound waters may come off as it relaxes, which leaves more than 12 outer ones, and those further ones are subtracted at water's own chemical potential. The solute's conformation isn't searched again among the waters, so it may keep an inner hydrogen bond that they would really open. A free ligand, or an ion with only water's ligands, usually has the mean of two or three independent searches. Any CCSD(T) value with outer waters is ωB97M-V's, plus what CCSD(T) changes in the reaction without them, in which each proton is for this counted as H₃O⁺ less H₂O. There is none if a species has another form among the waters.", "free_energies": "All methods share the terms for nuclear motion: a rigid rotor with B3LYP-D4's unscaled harmonic vibrations, from differences of its forces, with Grimme's free-rotor entropy for modes under about 100 cm⁻¹. Small imaginary wavenumbers, which waters' nearly free turns often give, count as real. The terms include the spin's multiplicity and the symmetry number, which for a complex and its clusters is that of its donors on the nearest ideal polyhedron, halved if it's chiral and its ligand isn't. A linear complex has the whole molecule's, if that is larger. Other forms, conformers and orbital degeneracy aren't counted. Solutes are at 1 mol/L, and water is the pure liquid.", "stand_ins": "So it searched again, with a closed-shell element standing in for the centre, for the forms and outer waters of [NbOCl(OH)₃(H₂O)]⁻, and for the forms and outer waters of [NbOCl₂(OH)₂(H₂O)]⁻. DFT relaxed both results with the real element, and the second was taken if it was clearly lower or a new form.", "energies": "Final energies are single points by PySCF, in the def2-TZVPD basis with density fitting, in SMD's continuum of water at 25 °C, with SMD18's radii for Br and I and at least 2 Å for each metal. Elements past Kr have def2's scalar-relativistic core potentials, and there is no other relativity, no spin–orbit coupling and no counterpoise correction. The second continuum is C-PCM, with 1.2 times the van der Waals radii (1.32 Å for H, and at least 2.4 Å for metals) and no surface tensions. The values in a vacuum are on the same structures. There most ions with two or more negative charges don't bind their last electrons, which only the basis holds in. CCSD(T) is a composite estimate of its basis limit in a vacuum, with ωB97M-V's solvation energy added: Hartree–Fock in quadruple zeta, MP2's correlation extrapolated from triple and quadruple zeta (both by PySCF), and Psi4's DLPNO-CCSD(T) less its local MP2 in triple zeta, with its normal cut-offs, but for a tight one on pairs and looser ones on triples. The bases are jun-cc-pV(n+d)Z for H, B to F and Al to Cl, cc-pwCVnZ for the d block, and aug-cc-pwCVnZ less its highest diffuse shell for the heavier p block, with core potentials from Cu on. The d block's outer cores and the heavier p block's d shells are correlated, and other cores are frozen. On 14 small reactions of ours, the local approximation was 0.014 eV (0.6% of their mean size) from canonical CCSD(T) on average, and at most 0.04 eV (3%), and bound every complex a little too weakly. The local approximation can err more for a metal's oxo ions than for other species. On seven such reactions it was within 0.04 eV of canonical CCSD(T) for four, and off by 1.0, 2.2 and 2.3 powers of ten for the rest, the last being for HMnO₄'s pKa with no outer waters, which it puts at −2.0 against the canonical −4.3 (about 50% off).", "water": "With outer waters, a water molecule's chemical potential is the step from (H₂O)₁₂ to (H₂O)₁₃, by the means of about 16 searches of each. Without them, it's that of one molecule in the continuum, at 55.34 mol/L.", "protons": "With outer waters, the proton's chemical potential is calculated, as the step from (H₂O)₁₂ to H⁺(H₂O)₁₂. Without them it isn't calculated: its hydration free energy is −1112.5 kJ/mol, which Tissandier and colleagues derived from measurements (as given by Kelly, Cramer and Truhlar, J. Phys. Chem. B 111, 408).", "properties": "Charges, spins and Wiberg's bond orders are of ωB97M-V's orbitals in SMD, in intrinsic atomic orbitals that are built on the free atoms' Hartree–Fock orbitals. The frontier levels are that calculation's too, where the lowest empty one is often a diffuse state, and the dipole is about the centre of mass.", "tests": "Of 464 species that were searched again with twice the starts, 13 came out over 14 kJ/mol lower with outer waters, which is 2.5 powers of ten in a constant, and 13 as much higher. The largest fall was 25 kJ/mol. Of 925 searches of outer waters on ions that had several, 1 ended over 25 kJ/mol above their middle one, or the lower of two. Such a stray is left out, but wouldn't be noticed in a complex with a ligand, which nearly always has only one. In 189 reactions with no outer waters, ωB97M-V/def2-QZVPPD was 2.9 kJ/mol from the main method on average (4.2% of their free energies' mean size). In 189 reactions with no outer waters, ωB97M-V by Psi4 was 0.9 kJ/mol from the main method on average (1.3% of their free energies' mean size).", "runs": "The runs below include those on rival forms, whose warnings needn't apply to the forms that are used."}, "results": [{"model": "with 12 outer waters", "equation": "[NbOCl(OH)₃(H₂O)]⁻ + Cl⁻ + H⁺ ⇌ [NbOCl₂(OH)₂(H₂O)]⁻ + H₂O", "known_error": "We found too few measured constants of this sort to check it. As a rough guide, this is the check of our binding constants. Against 553 binding constants that were measured, or follow from measured constants, ωB97M-V's values with 12 outer waters were 2.5 powers of ten off on average (50% of their mean size), with a mean error of +1.8.", "scatter": "Independent searches of one solute's outer waters scatter by about 6 kJ/mol, which here is a standard deviation of about 1.5 in the value.", "log₁₀ K of exchange": {"ωB97M-V": -1.8, "PBE0-D3(BJ)": -3.0, "r²SCAN-D4": -4.4, "CCSD(T)": 0.9}, "agreement": "The 4 methods differ in sign, and span 5.3, or 294% of ωB97M-V's value. They share the structures and the model of the water, whose errors aren't in that spread."}, {"model": "with no outer waters", "equation": "[NbOCl(OH)₃(H₂O)]⁻ + Cl⁻ + H⁺ ⇌ [NbOCl₂(OH)₂(H₂O)]⁻ + H₂O", "known_error": "We found too few measured constants of this sort to check it. As a rough guide, this is the check of our binding constants. Against 553 binding constants that were measured, or follow from measured constants, ωB97M-V's values with no outer waters were 9.3 powers of ten off on average (185% of their mean size), with a mean error of +9.3.", "log₁₀ K of exchange": {"ωB97M-V": 6.3, "PBE0-D3(BJ)": 10.0, "r²SCAN-D4": 8.6, "LC-ωPBE-D3(BJ)": 9.7, "CCSD(T)": 10.6}, "agreement": "The 5 methods agree in sign, and span 4.3, or 68% of ωB97M-V's value. They share the structures and the model of the water, whose errors aren't in that spread.", "in_another_continuum": {"ωB97M-V in C-PCM": 2.8}}], "free_energy's_parts_kJ_per_mol": {"ωB97M-V energy in a vacuum": -1440.0, "ωB97M-V SMD solvation": 248.1, "the protons' cited hydration": 1112.5, "B3LYP-D4 nuclear motion, with spin and symmetry": 43.4, "total with no outer waters": -36.0, "ωB97M-V change to the model with outer waters": 46.3, "total with 12 outer waters": 10.3}, "species": [{"species": "[NbOCl(OH)₃(H₂O)]⁻", "spin": "singlet", "coordination_number": 6, "shape": "distorted octahedral", "opposite_each_other": ["Cl and O", "H₂O and OH", "OH and OH"], "bonds_to_the_centre": [{"donor": "Cl", "B3LYP-D4_lengths_Å": [2.799], "ωB97M-V_bond_orders": [0.27]}, {"donor": "O", "B3LYP-D4_lengths_Å": [1.742], "ωB97M-V_bond_orders": [1.78]}, {"donor": "OH", "B3LYP-D4_lengths_Å": [1.957, 1.979, 1.979], "ωB97M-V_bond_orders": [0.81, 0.76, 0.76]}, {"donor": "H₂O", "B3LYP-D4_lengths_Å": [2.312], "ωB97M-V_bond_orders": [0.25]}], "ωB97M-V_charges_e": {"Nb": 1.75, "Cl": -0.77, "OH, on average": -0.47, "O": -0.71, "H₂O": 0.16}, "most_positive_proton": {"on": "O", "ωB97M-V_charge_e": 0.434, "B3LYP-D4_bond_length_Å": 0.971}, "ωB97M-V_levels_eV": {"highest filled": -9.646, "lowest empty": 0.699}, "ωB97M-V_dipole_D": 7.41, "ωB97M-V_SMD_solvation_energy_kJ_per_mol": -296.6, "CCSD_T1_diagnostic": 0.0204, "B3LYP-D4_zero_point_energy_kJ_per_mol": 175.1, "symmetry_number": 1, "searched": {"relaxations by the learned potential": 528, "constitutions ranked by DFT": 24, "forms that DFT began to relax": 16}, "other_forms": [{"form": "[NbOCl(OH)₃]⁻", "spin": "singlet", "shape": "square pyramidal", "donors": {"Cl": 1, "OH": 3, "O": 1}, "free_energy_above_it_with_no_outer_waters_kJ_per_mol": {"ωB97M-V": 0.4, "PBE0-D3(BJ)": -6.3, "r²SCAN-D4": 0.1, "LC-ωPBE-D3(BJ)": -4.3}}], "its_clusters_with_outer_waters": [{"hydrogen_bonds_given_to_the_outer_waters": 5, "hydrogen_bonds_taken_from_them": 7, "ωB97M-V_charge_on_them_e": -0.09, "B3LYP-D4_bonds_to_the_centre_Å": {"Cl": [2.982], "O": [1.756], "OH": [1.917, 1.965, 2.0], "H₂O": [2.217]}, "ωB97M-V_chemical_potential_less_that_with_no_outer_waters_kJ_per_mol": -9.5}]}, {"species": "Cl⁻", "spin": "singlet", "ωB97M-V_most_negative_donor's_charge_e": -1.0, "ωB97M-V_levels_eV": {"highest filled": -8.9, "lowest empty": 2.17}, "ωB97M-V_dipole_D": 0.0, "ωB97M-V_SMD_solvation_energy_kJ_per_mol": -269.7, "CCSD_T1_diagnostic": 0.0066, "B3LYP-D4_zero_point_energy_kJ_per_mol": 0.0, "symmetry_number": 1, "its_clusters_with_outer_waters": [{"hydrogen_bonds_given_to_the_outer_waters": 0, "hydrogen_bonds_taken_from_them": 4, "ωB97M-V_charge_on_them_e": -0.25, "ωB97M-V_chemical_potential_less_that_with_no_outer_waters_kJ_per_mol": -32.2}, {"hydrogen_bonds_given_to_the_outer_waters": 0, "hydrogen_bonds_taken_from_them": 4, "ωB97M-V_charge_on_them_e": -0.27, "ωB97M-V_chemical_potential_less_that_with_no_outer_waters_kJ_per_mol": -30.5}, {"hydrogen_bonds_given_to_the_outer_waters": 0, "hydrogen_bonds_taken_from_them": 4, "ωB97M-V_charge_on_them_e": -0.26, "ωB97M-V_chemical_potential_less_that_with_no_outer_waters_kJ_per_mol": -31.9}]}, {"species": "[NbOCl₂(OH)₂(H₂O)]⁻", "spin": "singlet", "coordination_number": 6, "shape": "distorted octahedral", "opposite_each_other": ["Cl and Cl", "H₂O and O", "OH and OH"], "bonds_to_the_centre": [{"donor": "Cl", "B3LYP-D4_lengths_Å": [2.488, 2.49], "ωB97M-V_bond_orders": [0.57, 0.56]}, {"donor": "O", "B3LYP-D4_lengths_Å": [1.734], "ωB97M-V_bond_orders": [1.83]}, {"donor": "OH", "B3LYP-D4_lengths_Å": [1.961, 1.962], "ωB97M-V_bond_orders": [0.83, 0.83]}, {"donor": "H₂O", "B3LYP-D4_lengths_Å": [2.519], "ωB97M-V_bond_orders": [0.15]}], "ωB97M-V_charges_e": {"Nb": 1.61, "Cl, on average": -0.58, "OH, on average": -0.43, "O": -0.67, "H₂O": 0.09}, "most_positive_proton": {"on": "O", "ωB97M-V_charge_e": 0.424, "B3LYP-D4_bond_length_Å": 0.971}, "ωB97M-V_levels_eV": {"highest filled": -9.891, "lowest empty": 0.626}, "ωB97M-V_dipole_D": 10.76, "ωB97M-V_SMD_solvation_energy_kJ_per_mol": -287.4, "CCSD_T1_diagnostic": 0.0204, "B3LYP-D4_zero_point_energy_kJ_per_mol": 143.2, "symmetry_number": 2, "searched": {"relaxations by the learned potential": 396, "constitutions ranked by DFT": 27, "forms that DFT began to relax": 12}, "other_forms": [{"form": "[NbOCl₂(OH)₂]⁻", "spin": "singlet", "shape": "square pyramidal", "donors": {"Cl": 2, "OH": 2, "O": 1}, "free_energy_above_it_with_no_outer_waters_kJ_per_mol": {"ωB97M-V": 8.2, "PBE0-D3(BJ)": 2.2, "r²SCAN-D4": 8.3, "LC-ωPBE-D3(BJ)": 4.3}}], "B3LYP-D4_harmonic_wavenumbers_cm⁻¹": "34 86 102 116 133 168 183 218 220 222 257 262 268 356 386 400 491 540 546 599 666 925 1572 3751 3804 3808 3828", "B3LYP-D4_atoms_Å": "Nb 0.000 0.000 0.000; Cl 0.184 -2.436 -0.470; Cl -0.353 2.139 1.226; O 1.798 -0.078 0.780; O -1.949 -0.189 -0.101; O 0.352 0.629 -1.577; O -0.568 -0.900 2.283; H 1.961 -0.392 1.682; H -2.458 -0.528 0.650; H -0.129 -1.733 2.521; H -0.363 -0.292 3.012", "its_clusters_with_outer_waters": [{"hydrogen_bonds_given_to_the_outer_waters": 4, "hydrogen_bonds_taken_from_them": 7, "ωB97M-V_charge_on_them_e": -0.07, "B3LYP-D4_bonds_to_the_centre_Å": {"Cl": [2.484, 2.531], "O": [1.741], "OH": [1.939, 1.976], "H₂O": [2.407]}, "ωB97M-V_chemical_potential_less_that_with_no_outer_waters_kJ_per_mol": 3.2}], "the_first_cluster's_B3LYP-D4_atoms_Å": "Nb 0.000 0.000 0.000; Cl 0.621 -2.363 -0.662; Cl -0.602 2.079 1.219; O 1.841 0.207 0.689; O -1.873 -0.497 -0.062; O 0.216 0.691 -1.583; O -0.217 -1.100 2.130; H 2.093 -0.033 1.612; H -2.396 -0.991 0.629; H 0.497 -1.725 2.376; H -0.383 -0.531 2.920; O -1.614 1.129 -3.677; H -2.404 0.809 -3.187; H -0.895 1.018 -3.020; O 5.190 0.393 1.801; H 4.989 -0.186 1.032; H 4.730 1.226 1.557; O 2.926 -0.466 3.149; H 3.820 -0.242 2.796; H 2.780 -1.420 2.984; O 4.095 -0.951 -0.414; H 3.989 -1.913 -0.366; H 3.228 -0.587 -0.113; O -0.755 0.631 4.176; H 0.116 0.677 4.652; H -0.769 1.392 3.569; O 1.710 0.669 5.295; H 1.808 0.090 6.066; H 2.220 0.227 4.570; O -3.319 -1.964 1.676; H -3.197 -1.637 2.599; H -2.744 -2.758 1.597; O -3.057 -0.930 4.246; H -2.234 -0.395 4.303; H -2.957 -1.617 4.922; O -1.547 -4.066 1.137; H -1.049 -4.338 1.923; H -0.897 -3.567 0.603; O 3.476 2.424 0.804; H 3.075 3.043 1.432; H 2.805 1.708 0.693; O 1.899 -2.920 2.358; H 1.861 -3.066 1.395; H 1.812 -3.800 2.757; O -3.651 0.112 -2.028; H -4.221 0.809 -1.670; H -3.020 -0.101 -1.293"}], "run_times": ["a search by a learned potential (OrbMol-v2, with a cheap continuum), with single points by B3LYP-D4 in C-PCM water in PySCF, 3 runs (3 to 15 atoms): 18 to 139 s each on 8 vCPUs (AMD EPYC, Intel Xeon).", "relaxation of the likeliest forms by B3LYP-D4 in C-PCM water, in PySCF, 5 runs (11 to 12 atoms): 135 to 276 s each on 8 vCPUs (AMD EPYC, Intel Xeon).", "a search by a learned potential (OrbMol-v2, with a cheap continuum), with single points and forces by B3LYP-D4 in C-PCM water in PySCF, 2 runs (14 to 15 atoms): 146 to 166 s each on 8 vCPUs (Intel Xeon).", "a search by a learned potential (OrbMol-v2, with a cheap continuum and a closed-shell stand-in for the centre), with single points by B3LYP-D4 in C-PCM water in PySCF (12 atoms): 58 s on 8 vCPUs (Intel Xeon).", "a search by a learned potential (OrbMol-v2, with a cheap continuum and a closed-shell stand-in for the centre), with single points and forces by B3LYP-D4 in C-PCM water in PySCF, 2 runs (14 to 15 atoms): 118 to 149 s each on 8 vCPUs (AMD EPYC).", "relaxation of the likeliest forms by B3LYP-D4 in C-PCM water, in PySCF, 2 runs (3 to 6 atoms): 17 to 68 s each on 4 vCPUs (AMD EPYC, Intel Xeon).", "vibrations by B3LYP-D4 in C-PCM water, in PySCF, 3 runs (3 to 9 atoms): 5 to 191 s each on 4 vCPUs (AMD EPYC, Intel Xeon).", "def2-TZVPD single points in PySCF, in four functionals in SMD water, and in ωB97M-V also in C-PCM and a vacuum, 16 runs (1 to 12 atoms): 9 to 349 s each on 4 vCPUs (AMD EPYC, Intel Xeon).", "vibrations by B3LYP-D4 in C-PCM water, in PySCF, 2 runs (11 to 12 atoms): 111 to 129 s each on 16 vCPUs (AMD EPYC).", "a search for forms with more bound waters by a learned potential (OrbMol-v2, with a cheap continuum), with single points by B3LYP-D4 in C-PCM water in PySCF, 2 runs (14 to 15 atoms): 37 to 38 s each on 8 vCPUs (AMD EPYC).", "a search of outer waters by a learned potential (OrbMol-v2, with a cheap continuum), 5 runs (37 to 48 atoms): 419 to 756 s each on 32 vCPUs (AMD EPYC).", "relaxation with outer waters by B3LYP-D4 in C-PCM water, in PySCF, 7 runs (37 to 48 atoms): 310 to 846 s each on 16 vCPUs (AMD EPYC, Intel Xeon).", "a search of outer waters by a learned potential (OrbMol-v2, with a cheap continuum), with a closed-shell stand-in for the centre, 2 runs (47 to 48 atoms): 1,110 to 1,115 s each on 32 vCPUs (AMD EPYC).", "vibrations with outer waters by B3LYP-D4 in C-PCM water, in PySCF, 7 runs (37 to 48 atoms): 642 to 1,570 s each on 32 vCPUs (AMD EPYC, Intel Xeon).", "def2-TZVPD single points in PySCF, in three functionals in SMD water, 2 runs (47 to 48 atoms): 925 to 1,174 s each on 16 vCPUs (AMD EPYC).", "single point by B3LYP-D4 in C-PCM water, in PySCF (1 atoms): 11 s on 4 vCPUs (AMD EPYC).", "def2-TZVPD single points in PySCF, in three functionals in SMD water, 3 runs (37 atoms): 535 to 639 s each on 8 vCPUs (AMD EPYC, Intel Xeon)."]}